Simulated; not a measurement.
{"fragment": "CH2OH", "formula": "CH3O", "covered_by": "hfac*, 2 in the cell, or 1.3 a nm²", "abbreviations": {"hfac": "hexafluoroacetylacetonate, C5HO2F6"}, "face": "Ru(0001)", "about": "Part of a network of reactions for the thermal atomic layer deposition of Ru on itself. The slab was cut from the crystal at rev-vdW-DF2's lattice (a = 2.711, c = 4.276 Å), and is 6.4 Å thick, with its lowest 50% of atoms held. In rev-vdW-DF2's tests of this slab with Cl, CO and an adatom, a finer k-mesh than the energies' moved an energy of adsorption by up to 0.01 eV (0.5%), a wider cell (where the site was the same) by 0.01 eV (0.6%), and more held layers by 0.07 eV (3.3%), where the percentages are of those energies' mean size.", "method": "Plane-wave PAW DFT in our DFT code. rev-vdW-DF2 made the structures and vibrations, from starts that learned potentials proposed, and r²SCAN+rVV10, optB88-vdW and RPBE are single points on those structures. optB88-vdW is close kin to rev-vdW-DF2, so their agreement shows little. RPBE has no dispersion, so it binds large fragments too weakly, to the slab and to each other. A star marks what is adsorbed. Energies are electronic, with no zero-point energy unless they say so. PET-MAD ran with D3 dispersion. The slab is Ru100, with its lowest 50 atoms held, in a cell of 1.59 nm² by 25 Å, with a dipole correction. Its k-mesh is 2×2 shifted for structures and 3×3 shifted for energies, which are extrapolated from a Gaussian smearing of 0.2 eV. Each energy had a search for lower electronic states. rev-vdW-DF2's also tested for a magnet, and the other methods have spin only where it found one. In a bond or a structure the slab's atoms are marked (s) and the layer's (l), and z is from the slab's highest atom under the layer alone. Atoms count as bonded within 1.22 times the sum of their covalent radii plus 0.1 Å, and hollows of different stacking aren't told apart. Wavenumbers are with the slab held still, so by the reduced mass the stretch of a bond to one of its atoms is too low, by up to about half where that atom is much the lighter. The layer is held still too, so the stretch of a heavy atom's bond to one of its light atoms can be several times too low. The layer's copies are spectators, and whatever the equation names is added to them. Every structure has that same count, which stay whole on the slab but are arranged anew, and its energy is taken against the layer alone, as its own search arranged it, which needn't be the lowest way. What is added can squeeze the spectators into the rest of a small cell, which can cost more than on a wide face at this coverage. Only a metal atom that is added, bare or in a complex, may bond to spectators, and not if one of its ligands is their like. Any other bond to one counts as another species, and so as another step. Whether such a layer would form, or last at a process's temperature, isn't tested here.", "the_layer_alone_in_rev-vdW-DF2": {"copies_by_their_bonds": {"C to 1 Ru (×2); C to 2 Ru; O to 2 Ru (×2)": 2}}, "known_errors": ["Against 9 binding energies of H, O and small molecules on Ru, Rh and Ir, derived from measurements, the mean absolute error was 0.33 eV (29% of the mean size) in rev-vdW-DF2, 0.49 (43%) in r²SCAN+rVV10, 0.33 (29%) in optB88-vdW and 0.29 (25%) in RPBE. In rev-vdW-DF2, all of them were too strong. RPBE's error is mostly that of NH₃ and two alkanes, which it binds too weakly or not at all. In rev-vdW-DF2, 7 differences between them of over 0.2 eV (0.61 on average) were 25% off, and 100% had the right sign. So rev-vdW-DF2 missed our pass mark (0.2 eV and 25%, with differences under 50% off and 85% right in sign). Trends between faces are barely tested. No measured case had a halogen, a precursor or a large ligand, or was on Mo or a compound.", "That check is of clean faces. Among spectators only two values were checked, water's binding among O on Ru and CO's barrier to burning among O on Rh (with 0.44 of a layer, against the measured 0.5), and the mean absolute error was 0.18 eV (20% of the mean size) in rev-vdW-DF2, 0.33 (37%) in r²SCAN+rVV10, 0.18 (21%) in optB88-vdW and 0.27 (30%) in RPBE. These are too few for a pass.", "A lower arrangement may exist. A fragment that is no step's reactant has seldom had such a start.", "Of 161 random states and tops on covered faces, a search twice as long from another seed found one lower by over 0.1 eV for 29 (18%), by 1.12 eV at most, and only a higher one for 25. It found one for 1 of the 2 that had none.", "In 14 random cases with no spin in the narrower cells, VASP's r²SCAN+rVV10 gave the saddles' heights over their two ends within 0.008 eV of this program's on average (1.0% of their mean size), and 0.04 eV at worst."], "search": "The learned potential PET-MAD relaxed 73 starts, and then 32 changes to the lowest. Some were set aside, as it bonded to a spectator (3 starts). Another learned potential relaxed the lowest again. DFT relaxed 4 of the proposed structures.", "reaction": "CH4(g) + H2O(g) → CH2OH* + 1.5 H2(g)", "its_energy_eV": {"covered": {"rev-vdW-DF2": 0.43, "r²SCAN+rVV10": 0.4, "optB88-vdW": 0.45, "RPBE": 1.49, "range": "1.09 eV, 157% of their mean size (0.05 eV without RPBE)", "signs": "agree"}, "clean": {"rev-vdW-DF2": 0.78, "r²SCAN+rVV10": 0.74, "optB88-vdW": 0.83, "RPBE": 1.71}}, "rise_from_the_clean_face_eV": {"rev-vdW-DF2": -0.35, "r²SCAN+rVV10": -0.34, "optB88-vdW": -0.37, "RPBE": -0.22, "range": "0.15 eV, 47% of their mean size (0.03 eV without RPBE)", "signs": "agree"}, "in_rev-vdW-DF2": {"bonded": "C to 2 Ru; O to 1 Ru", "bonded_on_the_clean_face": "C to 2 Ru; H to 1 Ru; O to 1 Ru", "bonds_to_the_slab_Å": {"C1–Ru(s)": [2.16, 2.45], "O4–Ru(s)": [2.18]}, "own_bonds_Å": {"C1–H2": 1.14, "C1–H3": 1.1, "C1–O4": 1.46, "O4–H5": 0.99}, "bader_charge_e": -0.16, "bader_charges_e": {"C1": 0.15, "H2": 0.02, "H3": 0.08, "O4": -1.01, "H5": 0.6}, "work_function_eV": {"the_layer_alone": 5.59, "with_it": 5.39}, "wavenumbers_cm-1": "157 182 264 339 428 474 783 851 1041 1165 1235 1358 2593 2951 3347", "to_the_nearest_spectators_Å": ["H5–O(l) 1.88", "O4–O(l) 2.90"], "structure_Å": "C1 0.00 0.00 1.76; H2 0.86 0.72 1.95; H3 0.11 -0.75 2.56; O4 -1.19 0.83 1.98; H5 -1.96 0.28 2.27; Ru(s) 1.20 1.04 -0.10; Ru(s) -0.15 -1.20 -0.03; Ru(s) -1.52 1.10 -0.16; O(l) -3.68 -0.16 1.66; O(l) -1.59 3.68 1.63"}, "notes": ["Some of the clean face's values are from a cell of another width."], "run_times": ["a search for a fragment's layers with the learned potential PET-MAD (212 atoms): 6,185 s on 16 vCPUs (AMD EPYC).", "anneals by molecular dynamics, and relaxations with a learned potential, and not DFT (128 atoms): 89 s on one shared H100.", "relaxations with a learned potential, and not DFT, 2 runs (128 to 133 atoms): 2 s each on one shared H100.", "rev-vdW-DF2 relaxation of a slab in our DFT code, 8 runs (128 to 133 atoms): 179 to 1,094 s each on 16 vCPUs (AMD EPYC, Intel Xeon).", "a run of our DFT code that needed more memory (128 atoms): 363 s on 16 vCPUs (AMD EPYC).", "rev-vdW-DF2 single point on a slab in our DFT code, with a search for lower electronic states (128 atoms): 447 s on 32 vCPUs (AMD EPYC).", "a search for a fragment's poses with the learned potential PET-MAD (105 atoms): 283 s on 16 vCPUs (Intel Xeon).", "a search for a fragment's poses among spectators with the learned potential PET-MAD (133 atoms): 406 s on 16 vCPUs (Intel Xeon).", "rev-vdW-DF2 single point on a slab in our DFT code, with a search for lower electronic states, 3 runs (128 to 133 atoms): 69 to 1,736 s each on 16 vCPUs (AMD EPYC, Intel Xeon).", "r²SCAN+rVV10 single point on a slab in our DFT code, with a search for lower electronic states, 2 runs (128 to 133 atoms): 563 to 574 s each on 16 vCPUs (AMD EPYC, Intel Xeon).", "optB88-vdW single point on a slab in our DFT code, with a search for lower electronic states, 2 runs (128 to 133 atoms): 141 to 205 s each on 16 vCPUs (AMD EPYC, Intel Xeon).", "RPBE single point on a slab in our DFT code, with a search for lower electronic states, 2 runs (128 to 133 atoms): 119 to 175 s each on 16 vCPUs (AMD EPYC).", "rev-vdW-DF2 force constants of an adsorbate by finite differences in our DFT code (133 atoms): 1,547 s on 16 vCPUs (Intel Xeon)."]}